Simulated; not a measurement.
{"formula": "Au2Al", "space_group": "Cmc2_1", "property": "electric field gradients and quadrupole couplings", "method": {"name": "r²SCAN", "program": "dft", "known_error": "These runs use's own PAW data, which differ from the ground state's."}, "notes": ["The gradients are for atoms at rest. Vzz is the tensor's principal value of largest size. A coupling is the size of eQVzz/h, for the isotope's tabulated quadrupole moment Q (Stone, IAEA, INDC(NDS)-0833, 2021). A site's number counts its element's sites in the structure's order.", "Spin–orbit coupling is left out, which can move the gradients at and beside Au. In our tests it moved some heavy elements' by next to nothing, and Bi's in Bi₂Se₃ by over half."], "caution": "Some of these results are doubtful; see the notes after them.", "values": {"sites": {"Au1": {"Vzz_1e21_V_per_m2": -3.32, "asymmetry": 0.52, "Vzz_axis": "at 80° to its shortest bond (to Al)", "isotope": "197Au", "quadrupole_coupling_size_MHz": 44.0, "highest_NQR_line_MHz": 23.0}, "Au2": {"Vzz_1e21_V_per_m2": 8.91, "asymmetry": 0.75, "Vzz_axis": "along a", "isotope": "197Au", "quadrupole_coupling_size_MHz": 118, "highest_NQR_line_MHz": 64.3}, "Au3": {"Vzz_1e21_V_per_m2": 14.3, "asymmetry": 0.66, "Vzz_axis": "along a", "isotope": "197Au", "quadrupole_coupling_size_MHz": 189, "highest_NQR_line_MHz": 101}, "Au4": {"Vzz_1e21_V_per_m2": 8.73, "asymmetry": 0.77, "Vzz_axis": "along a", "isotope": "197Au", "quadrupole_coupling_size_MHz": 115, "highest_NQR_line_MHz": 63.2}, "Al1": {"Vzz_1e21_V_per_m2": 1.14, "asymmetry": 0.89, "isotope": "27Al", "quadrupole_coupling_size_MHz": 4.05, "highest_NQR_line_MHz": 1.09}, "Al2": {"Vzz_1e21_V_per_m2": 1.54, "asymmetry": 0.28, "isotope": "27Al", "quadrupole_coupling_size_MHz": 5.45, "highest_NQR_line_MHz": 1.61}}}, "structure": {"cell": {"a": 3.305, "b": 17.685, "c": 6.892}, "sites": [["Au", "4a", 0, 0.0352, 0], ["Au", "4a", 0, 0.1781, 0.3991], ["Au", "4a", 0, 0.3287, 0.5469], ["Au", "4a", 0, 0.4108, 0.1734], ["Al", "4a", 0, 0.2088, 0.7705], ["Al", "4a", 0, 0.4412, 0.8028]], "relaxed_in": "r²SCAN", "starting_structure": "a calculated one from the Alexandria database"}, "ground_state": {"method": "r²SCAN", "program": "dft", "energy_above_hull_meV_per_atom": 4, "magnetic_order": "none"}, "notes_on_the_results": {"notes": ["At Au1, a coarser mesh of k-points changes the gradient by 20%.", "By Löwdin's projections in the DFT code, Au2's d orbitals hold 9.64 electrons, and dxy + dx²−y² − (dxz + dyz)/2 − dz² is −0.04, with z along the axis of Vzz; Au3's d orbitals hold 9.63 electrons, and dxy + dx²−y² − (dxz + dyz)/2 − dz² is −0.05, with z along the axis of Vzz; Au4's d orbitals hold 9.67 electrons, and dxy + dx²−y² − (dxz + dyz)/2 − dz² is −0.05, with z along the axis of Vzz. These counts move charge from anions to cations, so they compare only between sites with like neighbours, and to about 0.03 electron. A positive imbalance makes Vzz more positive, but uneven p orbitals, which aren't counted, often outweigh it.", "The gradient at Au1, Au2, Au3 and Au4 is less sure than the known error says. Those of linear gold(I) were 11 to 38% too small, and those of square-planar gold(III) up to 1.9 mm/s off, most of all where the measured one is near zero.", "At Al1 and Al2, a coarser mesh of k-points may change the gradient by up to a quarter, or by 0.04 × 10²¹ V/m² where it is small.", "Where the asymmetry is near 1, Vzz's sign and axis say little."]}, "run_times": {"this_property": ["r²SCAN single point with electric field gradients (12 atoms, 960 k-points): 65 s on 4 vCPUs (Intel Xeon).", "r²SCAN single point with electric field gradients on a coarser k-mesh as a check (12 atoms, 525 k-points): 56 s on 4 vCPUs (Intel Xeon).", "r²SCAN single point (12 atoms, 525 k-points): 38 s on 16 vCPUs (Intel Xeon).", "Together these used 18 vCPU-minutes."]}}